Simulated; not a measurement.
{"formula": "C14H14Cl2CuN2O", "space_group": "P2_1", "property": "band gap", "method": {"name": "HSE06, without phonons or spin–orbit coupling", "program": "dft", "known_error": "In our tests on nine magnetic oxides of copper, HSE06's gap was always wider than the measured one, by 1.4 eV on average."}, "notes": ["Excitations within a partly filled d shell can absorb light far below this gap.", "Coordinates of k are in the reciprocal axes of the conventional cell.", "The remaining notes are on the crystal's structure and ground state.", "r²SCAN binds monovalent Cu in oxides too weakly against divalent Cu and the metal, by about 0.1 eV for each Cu atom in our test against measurement. So it makes Cu₂O unstable against CuO and Cu, though the real one is stable. r²SCAN binds monovalent Cu in halides too weakly against divalent Cu and the metal, by 0.3 to 0.5 eV for each Cu atom in our tests against measurement. So it makes the real CuCl, CuBr and CuI unstable, and halides with less Cu too stable.", "r²SCAN+rVV10 can choose the wrong magnetic order, or give one to a crystal that really has none."], "values": {"band_gap_eV": 3.31, "gap_type": "direct", "valence_top_at": "zone-boundary point k = (0, 0, 0.5)", "conduction_bottom_at": "zone-boundary point k = (0, 0, 0.5)", "least_direct_gap_eV": 3.31, "sizes_of_the_largest_moments_within_atomic_spheres_μB": {"Cu": 0.71}}, "structure": {"cell": {"a": 9.326, "b": 7.923, "c": 9.724, "beta": 104.88}, "sites": [["N", "2a", 0.1479, -0.0011, 0.3863], ["N", "2a", 0.1863, 0.0732, 0.1261], ["H", "2a", 0.0204, 0.3924, 0.3593], ["H", "2a", 0.1154, 0.1656, 0.7802], ["H", "2a", 0.1455, 0.6519, 0.1982], ["H", "2a", 0.2447, 0.4441, 0.5544], ["H", "2a", 0.2416, 0.884, 0.7272], ["H", "2a", 0.3176, 0.5997, 0.0455], ["H", "2a", 0.3338, 0.0425, 0.6533], ["H", "2a", 0.3539, 0.5234, 0.8077], ["H", "2a", 0.34, 0.8316, 0.5998], ["H", "2a", 0.3742, 0.1754, 0.8898], ["H", "2a", 0.4195, -0.0034, 0.0031], ["H", "2a", 0.4314, 0.2011, 0.0771], ["H", "2a", 0.448, 0.499, 0.4688], ["H", "2a", 0.4917, 0.6864, 0.4571], ["Cu", "2a", 0.3408, 0.0712, 0.3074], ["C", "2a", 0.0102, 0.4314, 0.4632], ["C", "2a", 0.0257, 0.0233, 0.278], ["C", "2a", 0.046, 0.0634, 0.1405], ["C", "2a", 0.052, 0.6289, 0.1075], ["C", "2a", 0.0788, 0.5908, 0.975], ["C", "2a", 0.0916, 0.1359, 0.8808], ["C", "2a", 0.12, 0.5081, 0.7062], ["C", "2a", 0.1351, 0.4599, 0.5714], ["C", "2a", 0.1318, 0.9536, 0.5134], ["C", "2a", 0.2113, 0.1088, 0.0004], ["C", "2a", 0.2244, 0.578, 0.9544], ["C", "2a", 0.244, 0.5374, 0.8245], ["C", "2a", 0.2688, 0.9263, 0.6303], ["C", "2a", 0.3677, 0.1215, 0.9909], ["O", "2a", 0.4891, 0.5978, 0.5274], ["Cl", "2a", 0.3228, 0.3618, 0.3011], ["Cl", "2a", 0.4447, 0.818, 0.2644]], "relaxed_in": "r²SCAN+rVV10", "starting_structure": "a measured one from the Crystallography Open Database"}, "ground_state": {"method": "r²SCAN+rVV10", "program": "dft", "energy_above_hull_meV_per_atom": 173, "band_gap_eV": 1.5, "magnetic_order": "antiferromagnetic"}, "run_times": {"this_property": ["HSE06 single point with band energies (68 atoms, 18 k-points, bands at 7 k-points, spin-polarised): 1.9 min on 32 vCPUs (AMD EPYC)."]}}